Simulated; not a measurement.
{"formula": "CuFeSe2", "space_group": "P-42m", "property": "surface energy and band edges", "of": {"face": "(1 0 0)", "termination": "half a plane of Fe, with 2 Se at 1.33 Å beneath it as cut"}, "method": {"name": "r²SCAN on a slab, with HSE06 for the band edges that are marked so", "program": "dft"}, "notes": ["The cut leaves half of one plane on each side, and a face that ends in a whole plane can have very different values.", "The cut breaks 6.6 Fe–Se (2.40 Å) bonds per nm², besides 3.3 Cu–Fe (2.76 Å) contacts, for the two new faces together.", "The slab is bare and stoichiometric. A learned potential (PET-OMat) chose its cut and starting positions, from which r²SCAN relaxed it, with its middle held.", "The remaining notes are on the crystal's structure and ground state.", "A real form can lie above another if it is made at high pressure or temperature. DFT can also misrank two forms, as r²SCAN puts rutile above anatase, and hcp Co above bcc.", "r²SCAN's large moments can open a gap in a chalcogenide or pnictide of Fe, Co or Ni that is really a metal, as FeSe is, though a real gap may also be over twice as wide.", "r²SCAN can choose the wrong magnetic order, or give one to a crystal that really has none."], "caution": "Some of these results are doubtful; see the notes after them.", "structure": {"cell": {"a": 5.53, "c": 5.45}, "sites": [["Cu", "1a", 0, 0, 0], ["Cu", "1c", 0, 0, 0.5], ["Fe", "2e", 0.5, 0, 0], ["Se", "4n", 0.2599, 0.2599, 0.2549]], "relaxed_in": "r²SCAN", "starting_structure": "a measured one from the Crystallography Open Database", "slab": {"atoms": 96, "thickness_A": 16.6, "surface_cell": {"a": 11.06, "b": 12.22, "gamma": 63.1}}}, "values": {"surface_energy_J_per_m2": null, "ionisation_energy_eV": null, "electron_affinity_eV": null}, "ground_state": {"method": "r²SCAN", "program": "dft", "energy_above_hull_meV_per_atom": 25, "magnetic_order": "antiferromagnetic"}, "notes_on_the_results": {"notes": ["The slab, or the cell that it's set against, may not have kept the crystal's state of spins and orbitals, since the slab has under a quarter of that cell's gap. So its figures are unreliable, and none is given as a value.", "The remaining notes are on the crystal's structure and ground state.", "The crystal's relaxation began in space group P-42c with 16 atoms in the primitive cell, and ended within 0.03 Å of the higher symmetry of space group P-42m.", "The crystal lies 25 meV per atom above another structure of this formula, one from our own calculations in space group P-42m too but with its atoms arranged differently."], "on_the_method": {"known_error": "None applies, since it gives no value."}}, "run_times": {"this_property": ["The learned potential PET-OMat, first guess at the structure, which DFT may not use (16 atoms): 11 s on 4 vCPUs (AMD EPYC).", "The learned potential PET-OMat, screening and relaxations of candidate slabs, 3 runs (at most 96 atoms): from 72 s (1 face) to 7.9 min (12 faces) on 16 vCPUs, summing to 11 min.", "r²SCAN single point, 15 runs (spin-polarised): from 35 s (48 atoms, 6 k-points, cell with vacuum) to 20 min (96 atoms, 35 k-points, cell with vacuum) on 16 vCPUs, summing to 70 min.", "r²SCAN relaxation in a fixed cell, 7 runs (spin-polarised, cell with vacuum): from 79 s (64 atoms, 4 k-points, 7 steps) to 27 min (96 atoms, 15 k-points, 6 steps) on 16 vCPUs, summing to 61 min.", "HSE06 single point with band energies (16 atoms, 32 k-points, bands at 2 k-points, spin-polarised): 2.5 min on 16 vCPUs (AMD EPYC).", "r²SCAN single point with band energies, 2 runs (16 atoms, bands at 1 k-point, spin-polarised): 19 s (32 k-points) and 33 s (64 k-points) on 4 vCPUs (Intel Xeon).", "r²SCAN single point with band energies, 2 runs (spin-polarised, cell with vacuum): 5.0 min (96 atoms, 9 k-points, bands at 10 k-points) and 6.0 min (80 atoms, 12 k-points, bands at 17 k-points) on 16 vCPUs (AMD EPYC).", "HSE06 single point, 2 runs (64 atoms, spin-polarised, cell with vacuum): 9.0 min (4 k-points) and 11 min (6 k-points) on 32 vCPUs (AMD EPYC).", "HSE06 single point (48 atoms, 6 k-points, spin-polarised, cell with vacuum): 9.4 min on 16 vCPUs (AMD EPYC).", "Together these used 55 vCPU-hours.", "These runs were for 3 cuts of its faces together."]}}